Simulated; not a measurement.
{"formula": "LiV3O8", "space_group": "P2_1/m", "property": "relaxed structure and ground state", "method": {"name": "BEEF-vdW", "program": "VASP 6.6.1", "in_general": "The crystal is relaxed with density functional theory in VASP, a plane-wave PAW code, using BEEF-vdW, a nonlocal van der Waals functional that was trained on molecules, solids and surfaces, with spin. DFT starts from a learned potential's guess (PET-MAD or PET-OMat) where that lies near the starting structure, and from the starting structure too where the guess goes far. A few collinear magnetic orders are tried wherever a moment survives, and the relaxation keeps the starting symmetry unless such an order lowers it. All this is at 0 K, for perfectly ordered crystals, without zero-point energy, spin–orbit coupling or a Hubbard U. VASP gives the energies, forces and stresses, and our own optimiser moves the atoms and the cell, with the stress corrected for the finite cutoff."}, "values": {"volume_Å3_per_atom": 11.87, "density_g_per_cm3": 3.35, "formation_energy_eV_per_atom": -2.316, "band_gap_eV": 1.56, "least_direct_gap_eV": 1.87, "magnetic_order": "none"}, "structure": {"cell": {"a": 6.871, "b": 3.576, "c": 11.997, "beta": 104.86}, "sites": [["Li", "2e", 0.1784, 0.25, 0.1786], ["V", "2e", 0.6953, 0.25, 0.0374], ["V", "2e", 0.7289, 0.25, 0.3088], ["V", "2e", 0.8707, 0.25, 0.5807], ["O", "2e", 0.052, 0.25, 0.4285], ["O", "2e", 0.1821, 0.25, 0.6759], ["O", "2e", 0.3944, 0.25, 0.96], ["O", "2e", 0.5047, 0.25, 0.226], ["O", "2e", 0.6734, 0.25, 0.4519], ["O", "2e", 0.7681, 0.25, 0.6872], ["O", "2e", 0.8189, 0.25, 0.9383], ["O", "2e", 0.868, 0.25, 0.1707]], "relaxed_in": "BEEF-vdW", "starting_structure": "a calculated one from the Materials Project", "before_relaxation": {"space_group": "P2_1/m", "cell": {"a": 6.658, "b": 3.557, "c": 11.718, "beta": 104.44}, "sites": [["Li", "2e", 0.1839, 0.25, 0.1822], ["V", "2e", 0.6966, 0.25, 0.0385], ["V", "2e", 0.7292, 0.25, 0.307], ["V", "2e", 0.8699, 0.25, 0.5809], ["O", "2e", 0.0508, 0.25, 0.4286], ["O", "2e", 0.1827, 0.25, 0.6751], ["O", "2e", 0.3929, 0.25, 0.9582], ["O", "2e", 0.5001, 0.25, 0.2186], ["O", "2e", 0.6666, 0.25, 0.4515], ["O", "2e", 0.764, 0.25, 0.691], ["O", "2e", 0.8253, 0.25, 0.9375], ["O", "2e", 0.8752, 0.25, 0.1745]]}}, "notes_on_the_results": {"notes": ["Relaxed LiV₃O₈: space group P2_1/m, 24 atoms in the primitive cell, 11.87 Å³ per atom, 3.35 g/cm³", "Neighbours: Li has 6 O at 2.11 to 2.37 Å [LiO₆ octahedron, uneven bonds, angles 79 to 104°]. V1 has 5 O at 1.63 to 2.04 Å [distorted VO₅ square pyramid]. V2 has 6 O (1 at 1.60, 3 at 1.85 to 1.88 and 2 at 2.11 to 2.31 Å) [VO₆ octahedron, uneven bonds, angles 73 to 107°]. V3 has 6 O (4 at 1.61 to 1.88, 1 at 2.15 and 1 at 2.46 Å) [VO₆ octahedron, uneven bonds, angles 76 to 107°]. O1 has 4 V (2 at 1.88, 1 at 2.31 and 1 at 2.46 Å, the nearest two 145° apart). O2 has 3 V (2 at 1.88 and 1 at 2.15 Å, the nearest two 143° apart). O3 has 3 V (2 at 1.89 and 1 at 2.04 Å). O4 has 1 V at 1.60 Å and 1 Li at 2.17 Å. O5 has 2 V at 1.77 and 1.85 Å (121° apart). O6 and O7 have 1 V at 1.61 to 1.63 Å and 2 Li at 2.28 to 2.37 Å. O8 has 2 V at 1.73 and 2.11 Å and 1 Li at 2.11 Å. The shortest V–V distance is 3.16 Å, Li–V 3.32 Å and Li–Li 3.58 Å.", "Formation energy: −2.316 eV per atom, from bcc Li (space group Im-3m), bcc V (space group Im-3m) and O₂ molecules.", "Magnetism: no moments survive from a start with parallel spins.", "Band gap (BEEF-vdW): 1.56 eV, indirect, from a point near k = (0.47, 0.44, −0.44) to the zone-boundary point k = (0.5, 0, 0). The least direct gap is 1.87 eV, at the zone-boundary point k = (0.5, 0, −0.5). Here k is in the reciprocal axes of the conventional cell."]}, "run_times": {"this_calculation": ["The learned potential PET-OMat, first guess at the structure, which DFT may not use (24 atoms): 15 s on 4 vCPUs (AMD EPYC).", "VASP, BEEF-vdW single point, 2 runs (24 atoms): 2.5 min (18 k-points, spin-polarised, light settings) and 2.7 min (72 k-points) on 32 vCPUs (AMD EPYC).", "The learned potential PET-OMat, finite-difference Hessian to precondition DFT's relaxation (24 atoms): 20 s on 4 vCPUs (AMD EPYC).", "VASP, BEEF-vdW relaxation (24 atoms, 18 k-points, 7 steps): 7.0 min on 32 vCPUs (AMD EPYC).", "VASP, BEEF-vdW single point with band energies (24 atoms, 40 k-points, bands at 149 k-points): 8.8 min on 32 vCPUs (AMD EPYC).", "Together these used 11 vCPU-hours."]}}